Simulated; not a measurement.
{"property": "formation energy and charge levels of a defect in a 2D semiconductor or insulator", "host": "monolayer BiOCl (matlockite type)", "formula": "BiOCl", "defect": "C on a site of Cl", "symbol": "C_Cl", "series": ["Atoms on a site of Cl, in monolayer BiOCl, with what is put in changing", "Monolayers with C on the site of an anion, with the host changing"], "method": "Plane-wave PAW DFT in our DFT code, on a free-standing monolayer that repeats only in its plane, with no symmetry and no vibrations. r²SCAN+rVV10 made 103 rough relaxations in a cell of 54 sites at one k-point, from different sites, remade bonds, random moves and net spins, and from the lowest neutral shapes among 120 relaxations in the learned potential PET-MAD and in another. r²SCAN+rVV10 relaxed the lowest few at each charge in the main cell of 150 sites at Γ, and HSE06, which has no dispersion here, relaxed the lowest few of those, and each charge's shape at the next. r²SCAN+rVV10 also tried HSE06's lowest. rev-vdW-DF2 relaxed only r²SCAN+rVV10's lowest, or failing that HSE06's. Each of these three functionals has its own lattice, which is held. Forces were brought under 0.025 eV/Å. The charges from −2 to +2 were tried. The screened hybrid is a single point on HSE06's structure. It is r²SCAN with a share of exact exchange that follows the sheet's calculated screening, from 16% at short range to 100% at long range. Spin–orbit coupling is only in the values that name it, which are single points with any moment along the normal. Each listed charge's lowest state in the main cell was tested by our DFT code's search for lower electronic states. A charged cell is corrected to a lone defect by our own form of the dielectric-slab correction (after Komsa and others, Phys. Rev. X 4, 031044), with r²SCAN+rVV10's static polarisabilities and the far atoms' potentials.", "lab_check_and_known_error": "This kind missed its lab check for levels, sites and ionisation energies, and passed it for the type of doping. The levels were measured by tunnelling in Mo and W dichalcogenides on substrates, while these sheets are free, and are themselves uncertain by 0.1 to 0.35 eV. With spin–orbit shifts added, HSE06's one-electron levels missed 21 measured depths by 0.30 eV on average (14% of the gap, against a mark of 10%), mostly by being shallower, and ordered 87% of clearly different pairs rightly. Its charge transition levels missed 12 by 0.29 eV (15%), the screened hybrid's by 0.27 (14%), and both ordered only 55% rightly. HSE06 had the measured type of doping in 24 of 26 cases, and the site, shape or spin in 10 of 14, some of them measured on thicker crystals, and two hosts' ionisation energies missed by 3% on average. Before doubtful measurements were set aside those were 25 of 29, 10 of 15 and, for three hosts, 6%. No formation energy was checked against a measurement. In r²SCAN+rVV10, and mostly in Mo and W dichalcogenides, a cell about twice as large moved formation energies and levels by 0.02 eV on average (under 1% of the mean energy or gap), though a shallow carrier's can move by 0.2. In that functional VASP repeated 49 formation energies to 0.02 eV on average (0.7% of their mean size), and 99 levels to under 0.01 eV (0.3% of the gap). In 59 cases from across this kind, a search with three times the starts found an HSE06 state that was over 0.1 eV lower (4% of a typical gap) at 10 of 195 charges, by up to 0.85 eV, though at none in a Mo or W dichalcogenide.", "definitions": "A defect counts as named while its guests stay near their sites and no other atom leaves its own by most of a bond. Other defects of the same atoms, such as swaps, weren't searched in full. Charge transition levels are thermodynamic, between the lowest shapes and spins found at each charge, and include the weakly screened energy of charging a sheet in vacuum. Of the band gaps, only the screened hybrid's and G₀W₀'s have that energy too, so a level just beyond another method's edge (a negative depth) can be inside a free sheet's gap. The screened hybrid's depths can be a few tenths of an eV too large, as its gap is mostly wider than G₀W₀'s and lacks spin–orbit coupling. A substrate or a dielectric would narrow the gap, and make donors and acceptors shallower. A carrier spreads over the cell if its mean weight on the outer half of the atoms is over 60% of that on all. A charge that is only such a carrier isn't counted, and a method that doesn't hold a charge has no value for its levels. A defect that is positive at mid-gap acts as a donor, and one that is negative as an acceptor, while a neutral one may still be a deep trap. There two charges are given where a level lies within 0.1 eV, and a neutral defect's spread carrier counts as given up. The screening length is 2π times the in-plane polarisability. One-electron levels are Kohn–Sham eigenvalues above that method's valence band, aligned by the far atoms with no charge correction. They're among the ten bands on either side of the last filled one, less those that spread over the cell. Without spin or spin–orbit coupling each holds two electrons. HSE06's solid reservoirs have r²SCAN+rVV10's cells, which are scaled to its own minimum unless they hold layers, chains or molecules. In a limit that is rich in one of the host's elements, the monolayer sets the other's, and no further compound is considered. A method in which the monolayer is unstable against its elements has no such limits. Heights count from the bent sheet, and nearest atoms are in Å from the defect's middle, with z along the normal. Moments are Hirshfeld's. A small v is a vacancy.", "notes": ["In HSE06 and r²SCAN+rVV10 neutral C_Cl is metastable, since the same atoms are lower as another defect, which is described at the end. No barrier between them was calculated, and no other neutral value is of that form.", "C_Cl(0) is counted, in r²SCAN+rVV10 and the runs that start from it, with a net spin of 3 μB and another shape. There: One C lies 0.36 Å inwards from a site of Cl, with 4 Bi at 2.85 (×2) and 2.88 (×2) Å. From it, that site's other neighbours are 4 O at 3.02 (×3) and 3.03 Å.", "C_Cl(-2) ended with another shape in rev-vdW-DF2 than it started with.", "At the charge +1 the atoms ended as another defect than HSE06's, or didn't settle, in rev-vdW-DF2, so those values are left out.", "The charge +3 wasn't tried, and may be stable too.", "The charge -3 wasn't tried, and may be stable too."], "host_values": {"lattice_constants_Å": {"HSE06": [3.855], "r²SCAN+rVV10": [3.851], "rev-vdW-DF2": [3.877]}, "bonds_in_HSE06_Å": {"Bi–O": [2.3], "Bi–Cl": [3.06]}, "band_gap_eV": {"HSE06": 3.77, "screened hybrid": 4.93, "r²SCAN+rVV10": 3.2, "rev-vdW-DF2": 2.75, "r²SCAN+rVV10 with spin–orbit coupling": 2.85, "G₀W₀ from r²SCAN, on HSE06's structure": 4.82}, "valence_band_from_the_vacuum_eV": {"HSE06": -8.18, "screened hybrid": -8.81, "r²SCAN+rVV10": -7.71, "rev-vdW-DF2": -7.66, "r²SCAN+rVV10 with spin–orbit coupling": -7.74}, "static_screening_length_in_r²SCAN+rVV10_Å": 226.0, "carriers_trapped_by_the_perfect_sheet": {"about": "In the same cells and methods, the sheet with no defect was searched for a pair of holes or of electrons that traps itself, from joined atoms and broken bonds, and in HSE06 for a single carrier, from a few distortions. A positive depth means that they are lower trapped than in the band, and a negative one that the state is metastable. No barrier to trapping was calculated, and none of this was checked against a measurement.", "states": [{"carriers": "two electrons", "structure_in_HSE06": "Of the host's atoms, these have drawn together: Bi–Bi from 3.86 to 3.00 Å. Of the host's atoms, these have drawn apart: Bi–O from 2.30 to 2.90 Å and Bi–O from 2.30 to 2.91 Å.", "transition": "(0/-2)", "below_the_conduction_band_eV": {"HSE06": -0.48, "screened hybrid": 0.02, "r²SCAN+rVV10": -0.71}}, {"carriers": "a hole", "structure_in_HSE06": "No bond is made or broken. The largest moment is 0.16 μB, on Bi.", "transition": "(+1/0)", "above_the_valence_band_eV": {"HSE06": -0.05, "screened hybrid": 0.51}}, {"carriers": "two holes", "structure_in_HSE06": "One O lies 1.30 Å sideways from a site of O, with 1 O at 1.45 Å and 2 Bi at 2.29 Å. From it, that site's other neighbours are 3 O at 3.00 (×2) and 3.87 Å and 2 Bi at 3.45 Å.", "transition": "(+2/0)", "above_the_valence_band_eV": {"HSE06": 0.07, "screened hybrid": 0.5, "r²SCAN+rVV10": -0.53}}]}, "formation_energy_eV_per_formula_unit": {"HSE06": -3.67, "r²SCAN+rVV10": -4.31, "rev-vdW-DF2": -4.11}}, "formation_energy_when_neutral_eV": {"caution": "Some of these results are doubtful; see the notes after them.", "from graphite and Cl₂ gas": {"HSE06": 7.55, "r²SCAN+rVV10": 8.09, "rev-vdW-DF2": 8.04}, "notes_on_the_results": {"caution": ["At the charge 0, r²SCAN+rVV10 has another shape or spin than HSE06, and rev-vdW-DF2 starts from that. At the charge 0 the same atoms were 1.7 eV lower as another defect, in HSE06, which isn't counted."]}}, "charge_with_the_Fermi_level_at_mid_gap": {"HSE06": "+2", "screened hybrid": "+2", "r²SCAN+rVV10": "+2"}, "charges_stable_within_the_gap": {"HSE06": [2, -2], "screened hybrid": [2, -2]}, "charge_transition_levels": [{"transition": "(+2/+1)", "caution": "Some of these results are doubtful; see the notes after them.", "from_the_vacuum_eV": {"HSE06": -5.15, "screened hybrid": -5.2, "r²SCAN+rVV10": -5.27, "r²SCAN+rVV10 with spin–orbit coupling": -5.43}, "above_the_valence_band_eV": {"HSE06": 3.03, "screened hybrid": 3.61, "r²SCAN+rVV10": 2.44, "r²SCAN+rVV10 with spin–orbit coupling": 2.31}, "below_the_conduction_band_eV": {"HSE06": 0.74, "screened hybrid": 1.32, "r²SCAN+rVV10": 0.75, "r²SCAN+rVV10 with spin–orbit coupling": 0.54}, "notes_on_the_results": {"caution": ["At the charge +2 the same atoms were 0.7 eV lower as another defect, in HSE06, which isn't counted. At the charge +1 the same atoms were 1.2 eV lower as another defect, in HSE06, which isn't counted. In HSE06 the charge +1 is never the lowest (negative U)."]}}, {"transition": "(+1/0)", "caution": "Some of these results are doubtful; see the notes after them.", "from_the_vacuum_eV": {"HSE06": -4.72, "screened hybrid": -4.83, "r²SCAN+rVV10": -4.7, "r²SCAN+rVV10 with spin–orbit coupling": -4.28}, "above_the_valence_band_eV": {"HSE06": 3.46, "screened hybrid": 3.98, "r²SCAN+rVV10": 3.01, "r²SCAN+rVV10 with spin–orbit coupling": 3.46}, "below_the_conduction_band_eV": {"HSE06": 0.31, "screened hybrid": 0.95, "r²SCAN+rVV10": 0.18, "r²SCAN+rVV10 with spin–orbit coupling": -0.61}, "notes_on_the_results": {"caution": ["At the charge 0, r²SCAN+rVV10 has another shape or spin than HSE06, and rev-vdW-DF2 starts from that. At the charge +1 the same atoms were 1.2 eV lower as another defect, in HSE06, which isn't counted. At the charge 0 the same atoms were 1.7 eV lower as another defect, in HSE06, which isn't counted. In HSE06 the charge +1 is never the lowest (negative U)."]}}, {"transition": "(0/-1)", "caution": "Some of these results are doubtful; see the notes after them.", "from_the_vacuum_eV": {"HSE06": -5.59, "screened hybrid": -5.89, "r²SCAN+rVV10": -5.82, "rev-vdW-DF2": -5.93, "r²SCAN+rVV10 with spin–orbit coupling": -6.1}, "above_the_valence_band_eV": {"HSE06": 2.59, "screened hybrid": 2.92, "r²SCAN+rVV10": 1.89, "rev-vdW-DF2": 1.73, "r²SCAN+rVV10 with spin–orbit coupling": 1.63}, "below_the_conduction_band_eV": {"HSE06": 1.18, "screened hybrid": 2.02, "r²SCAN+rVV10": 1.31, "rev-vdW-DF2": 1.02, "r²SCAN+rVV10 with spin–orbit coupling": 1.21}, "notes_on_the_results": {"caution": ["At the charge 0, r²SCAN+rVV10 has another shape or spin than HSE06, and rev-vdW-DF2 starts from that. At the charge 0 the same atoms were 1.7 eV lower as another defect, in HSE06, which isn't counted. In HSE06 the charge 0 is never the lowest (negative U)."]}}, {"transition": "(-1/-2)", "from_the_vacuum_eV": {"HSE06": -5.67, "screened hybrid": -5.62, "r²SCAN+rVV10": -5.54, "rev-vdW-DF2": -5.69, "r²SCAN+rVV10 with spin–orbit coupling": -5.74}, "above_the_valence_band_eV": {"HSE06": 2.5, "screened hybrid": 3.19, "r²SCAN+rVV10": 2.17, "rev-vdW-DF2": 1.97, "r²SCAN+rVV10 with spin–orbit coupling": 2.0}, "below_the_conduction_band_eV": {"HSE06": 1.26, "screened hybrid": 1.74, "r²SCAN+rVV10": 1.03, "rev-vdW-DF2": 0.78, "r²SCAN+rVV10 with spin–orbit coupling": 0.85}, "notes_on_the_results": {"caution": ["In HSE06 the charge -1 is never the lowest (negative U)."]}}, {"transition": "(+2/-2)", "caution": "Some of these results are doubtful; see the notes after them.", "from_the_vacuum_eV": {"HSE06": -5.28, "screened hybrid": -5.38, "r²SCAN+rVV10": -5.33, "rev-vdW-DF2": -5.34, "r²SCAN+rVV10 with spin–orbit coupling": -5.39}, "above_the_valence_band_eV": {"HSE06": 2.9, "screened hybrid": 3.42, "r²SCAN+rVV10": 2.38, "rev-vdW-DF2": 2.32, "r²SCAN+rVV10 with spin–orbit coupling": 2.35}, "below_the_conduction_band_eV": {"HSE06": 0.87, "screened hybrid": 1.51, "r²SCAN+rVV10": 0.82, "rev-vdW-DF2": 0.43, "r²SCAN+rVV10 with spin–orbit coupling": 0.5}, "notes_on_the_results": {"caution": ["At the charge +2 the same atoms were 0.7 eV lower as another defect, in HSE06, which isn't counted."]}}], "agreement_of_the_methods": "HSE06, r²SCAN+rVV10 and rev-vdW-DF2 agree on the sign of the formation energy from the elements, and span 0.54 eV, or 7% of the largest. HSE06, screened hybrid and r²SCAN+rVV10 agree on its charge at mid-gap. From the vacuum, the 3 functionals' (+2/+1) levels span 0.12 eV, or 3% of HSE06's gap. From the vacuum, the 3 functionals' (+1/0) levels span 0.13 eV, or 3% of HSE06's gap. From the vacuum, the 4 functionals' (0/-1) levels span 0.34 eV, or 9% of HSE06's gap. From the vacuum, the 4 functionals' (-1/-2) levels span 0.15 eV, or 4% of HSE06's gap. From the vacuum, the 4 functionals' (+2/-2) levels span 0.10 eV, or 3% of HSE06's gap.", "states": [{"charge": 2, "method": "HSE06", "net_spin_μB": 1, "structure": "One C lies 0.58 Å from the sheet's middle plane, bridging two atoms, with 2 O at 1.33 Å and 1 Bi at 2.20 Å. A site of Cl is empty, and around it Bi–O is 2.29 (×2), 2.43 (×2), 2.49 (×2) and 3.08 (×2) Å, against 2.30 Å in the perfect sheet. Of the host's atoms, these have drawn apart: Bi–O from 2.30 to 3.08 Å (×2). The sheet bends by 0.1 Å across the cell.", "largest_moments_μB": ["C 0.40", "Bi 0.14", "O 0.10", "O 0.10"], "Bader_charges_e": ["C +0.86"], "one_electron_levels_in_the_gap_eV": {"HSE06": ["0.35: up, filled, 41% on Cl, 24% on O, 22% on Bi, 13% on C", "2.50: up, filled, 39% on C, 31% on O, 22% on Bi, 8% on Cl", "0.51: down, filled, 38% on Cl, 24% on Bi, 23% on O, 15% on C"], "r²SCAN+rVV10 with spin–orbit coupling": ["0.27: filled", "0.41: filled", "2.03: filled", "2.75: empty"]}, "charge_correction_eV": 2.19, "nearest_atoms": ["C -0.53 0.53 0.63", "O 0.48 1.10 -0.03", "O -1.10 -0.48 -0.02", "Bi -1.75 1.76 1.99", "Bi 0.78 -0.77 -1.58", "O -3.38 1.44 0.25", "O -1.45 3.39 0.26", "Bi -1.38 -2.61 1.24", "Bi 2.61 1.38 1.24", "Bi 2.55 -2.55 1.10", "O 0.62 -2.52 -0.14", "O 2.52 -0.62 -0.14", "Cl -1.50 1.50 -2.53", "Bi -3.38 -0.40 -1.15", "Bi 0.40 3.38 -1.15", "Cl 0.56 3.16 2.74", "Cl -3.16 -0.56 2.74", "Cl 4.38 -0.56 2.61", "Cl 0.56 -4.38 2.61", "O 2.41 3.23 0.05", "O -3.23 -2.41 0.05", "Bi -3.32 3.32 -1.06", "Cl 2.45 1.36 -2.65", "Cl -1.36 -2.46 -2.65"]}, {"charge": 1, "method": "HSE06", "net_spin_μB": 0, "structure": "One C lies 1.93 Å inwards and 1.29 Å sideways from a site of Cl, with 2 O at 1.41 Å and 1 Bi at 2.20 Å. From it, that site's other neighbours are 3 Bi at 3.01 (×2) and 4.15 Å and 2 O at 3.21 Å. Of the host's atoms, these have drawn apart: Bi–O from 2.30 to 3.01 Å (×2). The sheet bends by 0.2 Å across the cell.", "Bader_charges_e": ["C +0.38"], "one_electron_levels_in_the_gap_eV": {"HSE06": ["0.33: filled, 36% on Cl, 26% on O, 21% on Bi, 17% on C", "2.48: filled, 39% on C, 27% on Bi, 25% on O, 9% on Cl"], "r²SCAN+rVV10 with spin–orbit coupling": ["0.24 (×2): filled", "1.98 (×2): filled"]}, "charge_correction_eV": 0.57, "nearest_atoms": ["C 0.46 -0.46 0.75", "O 1.20 0.42 -0.07", "O -0.42 -1.20 -0.07", "Bi 1.78 -1.78 1.91", "Bi -0.68 0.68 -1.61", "Bi -2.39 -1.34 1.17", "Bi 1.34 2.39 1.17", "O 1.51 -3.43 0.23", "O 3.43 -1.51 0.23", "O -2.44 0.55 -0.18", "O -0.55 2.44 -0.18", "Bi -2.47 2.47 1.09", "Cl -0.51 -3.24 2.71", "Cl 3.24 0.51 2.71", "Bi -0.31 -3.40 -1.15", "Bi 3.40 0.31 -1.15", "Cl 1.58 -1.58 -2.60", "Cl -0.51 4.30 2.59", "Cl -4.30 0.51 2.59", "O -2.31 -3.30 0.02", "O 3.30 2.31 0.02", "Bi 3.41 -3.41 -1.08", "Cl 1.44 2.37 -2.69", "Cl -2.37 -1.44 -2.69"], "next_states_found": [{"higher_by_eV": {"HSE06": 0.77}, "net_spin_μB": 0, "structure": "One C lies 0.86 Å from the sheet's middle plane, with 1 O at 1.23 Å and 2 Bi at 2.35 and 2.39 Å. A site of Cl is empty, and around it Bi–O is 2.19, 2.29 (×2), 2.30, 2.43, 2.95, 3.00 and 3.29 Å, against 2.30 Å in the perfect sheet. Of the host's atoms, these have drawn together: Bi–Cl from 3.06 to 2.65 Å and Bi–Cl from 3.06 to 2.68 Å. Of the host's atoms, these have drawn apart: Bi–O from 2.30 to 2.81 Å, Bi–O from 2.30 to 2.95 Å, Bi–O from 2.30 to 3.00 Å and Bi–O from 2.30 to 3.29 Å."}]}, {"charge": 0, "method": "HSE06", "net_spin_μB": 1, "structure": "One C lies 0.87 Å from the sheet's middle plane, with 1 O at 1.33 Å and 2 Bi at 2.23 and 2.26 Å. A site of Cl is empty, and around it Bi–O is 2.18, 2.26, 2.29 (×2), 2.39, 2.91, 2.98 and 3.26 Å, against 2.30 Å in the perfect sheet. Of the host's atoms, these have drawn apart: Bi–O from 2.30 to 2.81 Å, Bi–O from 2.30 to 2.91 Å, Bi–O from 2.30 to 2.98 Å and Bi–O from 2.30 to 3.26 Å.", "largest_moments_μB": ["C 0.54", "O 0.12", "Bi 0.06", "Bi 0.05"], "Bader_charges_e": ["C -0.09"], "one_electron_levels_in_the_gap_eV": {"HSE06": ["1.65: up, filled, 30% on Bi, 28% on C, 24% on O, 17% on Cl", "1.83: up, filled, 49% on C, 23% on O, 15% on Bi, 12% on Cl", "1.81: down, filled, 33% on Bi, 26% on C, 24% on O, 17% on Cl", "3.69: down, empty, 50% on Bi, 25% on O, 14% on Cl, 11% on C"], "r²SCAN+rVV10 with spin–orbit coupling": ["0.56 (×2): filled", "0.72: filled", "2.67 (×2): empty"]}, "nearest_atoms": ["C -0.06 0.81 0.89", "O -0.08 0.92 -0.44", "Bi -2.00 1.46 1.78", "Bi 2.10 1.07 1.48", "O 2.12 -0.76 0.09", "O -1.89 -1.07 -0.28", "O -1.88 3.05 0.22", "O 1.93 2.94 0.13", "Bi -0.13 -1.02 -1.56", "Bi 0.10 3.12 -1.19", "Cl -0.15 3.10 3.03", "Bi 2.05 -2.76 1.13", "Bi -1.92 -2.77 1.09", "O 0.14 -2.74 -0.13", "O -3.78 1.08 0.09", "Cl -3.78 -0.96 2.67", "Cl 0.06 -4.68 2.60", "Cl 4.03 -1.01 2.78", "Cl -2.03 0.99 -2.78", "O 4.01 1.14 0.00", "Cl 2.12 1.17 -2.69", "O 0.06 4.97 0.09", "Bi -3.80 -0.72 -1.27", "Bi -1.88 5.09 1.35", "Bi 2.02 5.00 1.33", "Bi 3.87 -0.74 -1.24"], "next_states_found": [{"higher_by_eV": {"HSE06": 0.16}, "net_spin_μB": 1, "structure": "One C lies 1.92 Å inwards and 1.28 Å sideways from a site of Cl, with 2 O at 1.42 Å and 1 Bi at 2.21 Å. From it, that site's other neighbours are 3 Bi at 2.98, 3.01 and 4.12 Å and 2 O at 3.20 Å. Of the host's atoms, these have drawn apart: Bi–O from 2.30 to 3.00 Å and Bi–O from 2.30 to 3.01 Å. The sheet bends by 0.1 Å across the cell."}, {"higher_by_eV": {"HSE06": 0.48}, "net_spin_μB": 3, "structure": "One C lies 0.36 Å inwards from a site of Cl, with 4 Bi at 2.87 (×3) and 2.89 Å. From it, that site's other neighbours are 4 O at 3.03 Å."}]}, {"charge": -1, "method": "HSE06", "net_spin_μB": 2, "structure": "One C lies 0.48 Å inwards from a site of Cl, with 2 Bi at 2.37 Å. From it, that site's other neighbours are 4 O at 2.93 Å and 2 Bi at 2.98 Å. Of the host's atoms, these have drawn apart: Bi–O from 2.30 to 2.84 Å (×4).", "largest_moments_μB": ["C 1.46", "Bi 0.08", "Bi 0.08", "Bi 0.07", "Bi 0.07"], "Bader_charges_e": ["C -0.89"], "one_electron_levels_in_the_gap_eV": {"HSE06": ["0.36 (×2): up, filled, 62% on C, 18% on O, 12% on Bi, 10% on Cl", "0.41: up, filled, 32% on C, 30% on Bi, 21% on O, 17% on Cl", "0.76: down, filled, 36% on C, 33% on Bi, 19% on O, 12% on Cl", "3.20: down, empty, 48% on C, 26% on Bi, 16% on O, 10% on Cl", "3.62: down, empty, 44% on Bi, 23% on O, 20% on C, 13% on Cl"], "r²SCAN+rVV10 with spin–orbit coupling": ["0.34: filled", "0.42 (×2): filled", "0.72: filled", "2.40: empty"]}, "charge_correction_eV": 0.51, "nearest_atoms": ["C 0.00 0.00 2.20", "Bi 1.60 -1.61 1.51", "Bi -1.61 1.61 1.51", "O 1.93 0.01 -0.01", "O 0.01 1.93 -0.01", "O -0.02 -1.94 -0.01", "O -1.94 -0.02 -0.01", "Bi 1.99 1.99 1.23", "Bi -1.99 -1.99 1.23", "Bi 0.00 0.00 -1.28", "Cl 0.01 3.78 2.71", "Cl 3.78 0.01 2.71", "Cl -0.02 -3.79 2.71", "Cl -3.79 -0.02 2.71"], "next_states_found": [{"higher_by_eV": {"HSE06": 0.28}, "net_spin_μB": 0, "structure": "One C lies 0.89 Å from the sheet's middle plane, in line with a site of O along the normal, with 1 O at 1.28 Å and 2 Bi at 2.13 and 2.25 Å. A site of Cl is empty, and around it Bi–O is 2.20, 2.24, 2.27, 2.30, 2.37, 3.01, 3.03 and 3.19 Å, against 2.30 Å in the perfect sheet. Of the host's atoms, these have drawn together: Bi–Bi from 3.86 to 3.36 Å and Bi–Cl from 3.06 to 2.67 Å. Of the host's atoms, these have drawn apart: Bi–Cl from 3.06 to 3.58 Å, Bi–Cl from 3.06 to 3.66 Å, Bi–Cl from 3.06 to 3.78 Å, Bi–O from 2.30 to 2.78 Å and Bi–O from 2.30 to 3.01 Å, among others."}]}, {"charge": -2, "method": "HSE06", "net_spin_μB": 1, "structure": "One C lies 0.55 Å inwards and 0.20 Å sideways from a site of Cl, with 3 Bi at 2.32 (×2) and 2.37 Å. From it, that site's other neighbours are 4 O at 2.80 (×2) and 3.01 (×2) Å and 1 Bi at 3.14 Å. Of the host's atoms, these have drawn together: Bi–Bi from 3.86 to 3.37 Å (×2). Of the host's atoms, these have drawn apart: Bi–Cl from 3.06 to 3.54 Å (×2), Bi–O from 2.30 to 2.87 Å (×2) and Bi–O from 2.30 to 2.91 Å (×2).", "largest_moments_μB": ["C 0.75"], "Bader_charges_e": ["C -1.19"], "one_electron_levels_in_the_gap_eV": {"HSE06": ["0.46: up, filled, 32% on Bi, 31% on C, 20% on O, 16% on Cl", "0.61: up, filled, 69% on C, 17% on O, 8% on Bi, 5% on Cl", "0.83: up, filled, 45% on C, 25% on Bi, 18% on O, 11% on Cl", "0.64: down, filled, 34% on Bi, 33% on C, 19% on O, 14% on Cl", "1.10: down, filled, 45% on C, 27% on Bi, 18% on O, 10% on Cl", "3.41: down, empty, 35% on C, 34% on Bi, 21% on O, 10% on Cl"], "r²SCAN+rVV10 with spin–orbit coupling": ["0.40: filled", "0.52: filled", "0.59: filled", "0.76: filled", "0.98: filled", "2.60: empty"]}, "charge_correction_eV": 2.11, "nearest_atoms": ["C 0.00 0.00 2.14", "Bi 1.76 -1.39 1.55", "Bi -1.39 1.76 1.55", "Bi -1.61 -1.61 1.48", "O -1.80 0.14 0.00", "O 0.14 -1.80 0.00", "O 0.17 2.09 -0.02", "O 2.09 0.17 -0.01", "Bi 2.13 2.13 1.23", "Bi 0.15 0.15 -1.28", "Cl 0.11 -3.63 2.76", "Cl -3.63 0.10 2.76", "Cl 0.19 3.92 2.75", "Cl 3.92 0.18 2.75"], "next_states_found": [{"higher_by_eV": {"HSE06": 0.07}, "net_spin_μB": 1, "structure": "One C lies 0.65 Å inwards from a site of Cl, with 4 Bi at 2.46 (×2), 2.47 and 2.52 Å. From it, that site's other neighbours are 4 O at 2.85 Å. Of the host's atoms, these have drawn together: Bi–Bi from 3.86 to 3.38 Å, Bi–Bi from 3.86 to 3.39 Å and Bi–Bi from 3.86 to 3.40 Å (×2)."}]}], "lowest_neutral_shapes_of_the_search": [{"method": "r²SCAN+rVV10, roughly, in the small cell", "above_the_lowest_eV": 0.0, "net_spin_μB": 1, "structure": "One C lies 0.91 Å from the sheet's middle plane, with 1 O at 1.34 Å and 2 Bi at 2.24 and 2.27 Å. A site of Cl is empty, and around it Bi–O is 2.18, 2.29 (×2), 2.35 (×2), 2.89, 2.97 and 3.17 Å, against 2.30 Å in the perfect sheet. Of the host's atoms, these have drawn apart: Bi–O from 2.30 to 2.89 Å, Bi–O from 2.30 to 2.97 Å and Bi–O from 2.30 to 3.17 Å."}, {"method": "r²SCAN+rVV10, roughly, in the small cell", "above_the_lowest_eV": 0.11, "net_spin_μB": 1, "structure": "One O lies 0.99 Å along the normal and 0.89 Å sideways from a site of O, with 1 C at 1.38 Å and 3 Bi at 2.38 (×2) and 2.53 Å. From it, that site's other neighbours are 4 O at 2.52 (×2) and 3.45 (×2) Å and 1 Bi at 3.85 Å. One C lies 0.76 Å inwards from a site of Cl, with 1 O at 1.38 Å and 2 Bi at 2.41 Å. From it, that site's other neighbours are 3 O at 2.68 and 2.83 (×2) Å and 2 Bi at 3.00 Å. Those two sites are 3.27 Å apart. Of the host's atoms, these have drawn apart: Bi–O from 2.30 to 2.79 Å (×2)."}, {"method": "r²SCAN+rVV10, roughly, in the small cell", "above_the_lowest_eV": 0.12, "net_spin_μB": 1, "structure": "One C lies 2.00 Å inwards and 1.38 Å sideways from a site of Cl, with 2 O at 1.40 Å and 2 Bi at 2.25 and 2.41 Å. From it, that site's other neighbours are 2 O at 3.10 and 3.34 Å and 2 Bi at 3.28 and 4.28 Å. Of the host's atoms, these have drawn together: Bi–Bi from 3.85 to 3.30 Å. Of the host's atoms, these have drawn apart: Bi–Cl from 3.06 to 3.51 Å, Bi–Cl from 3.06 to 3.88 Å, Bi–O from 2.30 to 3.01 Å, Bi–O from 2.30 to 3.14 Å and Bi–O from 2.30 to 3.25 Å, among others."}, {"method": "r²SCAN+rVV10, roughly, in the small cell", "above_the_lowest_eV": 0.14, "net_spin_μB": 1, "structure": "One C lies 2.29 Å inwards and 1.33 Å sideways from a site of Cl, with 1 O at 1.33 Å and 2 Bi at 2.24 Å. From it, that site's other neighbours are 3 O at 2.49, 2.79 and 3.29 Å and 3 Bi at 2.91, 3.71 and 4.09 Å. Of the host's atoms, these have drawn apart: Bi–O from 2.30 to 2.88 Å, Bi–O from 2.30 to 2.90 Å, Bi–O from 2.30 to 3.17 Å and O–O from 2.72 to 3.72 Å."}], "the_same_neutral_atoms_as_another_defect": {"lower_by_eV": {"HSE06": 1.7, "r²SCAN+rVV10": 1.45}, "method": "HSE06", "net_spin_μB": 1, "structure": "One O lies 2.47 Å outwards and 0.43 Å sideways from a site of Cl, with 1 C at 1.12 Å. From it, that site's other neighbours are 4 Bi at 4.60, 4.74, 4.78 and 4.83 Å and 3 O at 5.38, 5.42 and 5.61 Å. One C lies 1.39 Å outwards and 0.71 Å sideways from a site of Cl, with 1 O at 1.12 Å. A site of O is empty, and around it Bi–O is 2.25 (×2), 2.31 (×2), 2.33 (×2), 2.37 and 2.66 Å, against 2.30 Å in the perfect sheet. Those two sites are 3.28 Å apart. Of the host's atoms, these have drawn together: Bi–Bi from 3.71 to 3.28 Å and Bi–Bi from 3.86 to 3.39 Å. Of the host's atoms, these have drawn apart: Bi–Cl from 3.06 to 3.53 Å, Bi–Cl from 3.06 to 3.73 Å and Bi–O from 2.30 to 2.97 Å. No covalent bond's length joins the OC to the sheet."}, "run_times": ["r²SCAN+rVV10 single point in our DFT code (54 atoms): 20 s on 4 vCPUs (AMD EPYC).", "r²SCAN+rVV10 rough relaxations of the search, up to eight in turn, in our DFT code, 20 runs (54 atoms): 76 to 3,765 s each on 4 vCPUs (AMD EPYC, Intel Xeon).", "relaxations with a learned potential, and not DFT (54 atoms): 10 s on one shared H100.", "relaxations with the learned potential PET-MAD, and not DFT (54 atoms): 347 s on 16 vCPUs (AMD EPYC).", "r²SCAN+rVV10 single point in our DFT code, 7 runs (150 atoms): 66 to 373 s each on 16 vCPUs (AMD EPYC, Intel Xeon).", "r²SCAN+rVV10 relaxation in our DFT code, 16 runs (150 atoms): 154 to 1,579 s each on 16 vCPUs (AMD EPYC, Intel Xeon).", "HSE06 single point in our DFT code (150 atoms): 15 s on one H200.", "HSE06 relaxation in our DFT code, 19 runs (150 atoms): 19 to 68 s each on one H100.", "r²SCAN+rVV10 search for a lower electronic state in our DFT code, 8 runs (150 atoms): 348 to 962 s each on 16 vCPUs (AMD EPYC, AMD EPYC 9755, Intel Xeon).", "HSE06 search for a lower electronic state in our DFT code, 8 runs (150 atoms): 45 to 91 s each on one H100.", "screened hybrid single point in our DFT code (150 atoms): 45 s on one H200.", "screened hybrid single point with a search for a lower electronic state in our DFT code, 5 runs (150 atoms): 63 to 161 s each on one H100.", "rev-vdW-DF2 single point in our DFT code (150 atoms): 45 s on 16 vCPUs (AMD EPYC).", "rev-vdW-DF2 relaxation with a search for a lower electronic state in our DFT code, 5 runs (150 atoms): 257 to 973 s each on 16 vCPUs (AMD EPYC, Intel Xeon).", "r²SCAN+rVV10 spin–orbit single point in our DFT code (150 atoms): 15 s on one H200.", "r²SCAN+rVV10 spin–orbit single point with a search for a lower electronic state in our DFT code, 5 runs (150 atoms): 17 to 66 s each on one H100."]}